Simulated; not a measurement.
{"formula": "BaSr", "space_group": "P6_3/mmc", "property": "relaxed structure and formation energy", "method": {"name": "r²SCAN", "program": "dft", "known_error": "On alloys and other crystals with few anions or none in our tests, it missed measured formation enthalpies by 0.05 eV per atom and volumes by 1.5% on average. Its competing phases and elements may have used any of our builds. Put on one zero, their energies agreed within 0.13 meV per atom in nine of ten, but about one magnetic run in fifty ended in another state."}, "notes": ["A learned potential took the relaxation's first steps, and DFT finished it. No distortion of lower symmetry was looked for, except any that an order of spins or orbitals brings, so the crystal may be unstable against one.", "The hull is built from a list of measured and predicted phases of these elements, in the same method. Most of those were relaxed by a learned potential and then loosely by DFT, which in a few left the potential's cell as it was.", "The states at the Fermi level are averaged over about 0.1 eV.", "The formation energy is relative to bcc Ba and fcc Sr (ferromagnetic in r²SCAN, unlike the real metal; the moments lower that metal by about 8 meV per Sr atom)."], "caution": "Some of these results are doubtful; see the notes after them.", "structure": {"cell": {"a": 4.468, "c": 14.361}, "sites": [["Ba", "2c", "1/3", "2/3", 0.25], ["Sr", "2a", 0, 0, 0]], "relaxed_in": "r²SCAN", "before_relaxation": {"source": "a calculated one from the Alexandria database", "space_group": "P6_3/mmc", "cell": {"a": 4.353, "c": 14.31}, "sites": [["Ba", "2c", "1/3", "2/3", 0.25], ["Sr", "2a", 0, 0, 0]]}}, "values": {"formation_energy_eV_per_atom": -0.025, "energy_above_hull_meV_per_atom": 0, "cohesive_energy_eV_per_atom": 1.94, "band_gap_eV": 0.0, "states_at_fermi_level_per_eV_per_atom": 0.79, "unenhanced_sommerfeld_coefficient_mJ_per_K2_per_mol_of_atoms": 1.85, "density_g_per_cm3": 3.01, "volume_Å3_per_atom": 62.06, "magnetic_order": "antiferromagnetic", "kind_of_order_is_decided_in_this_method": true, "net_moment_μB_per_formula_unit": 0.0, "dimensions_of_bonding": 3, "is_polar": false, "nearest_neighbours_Å": {"Ba–Sr": 4.42}, "neighbours": {"Ba": "6 Sr at 4.42 Å and 6 Ba at 4.47 Å [anticuboctahedron]", "Sr": "6 Ba at 4.42 Å and 6 Sr at 4.47 Å [cuboctahedron]"}, "lowest_mixture_of_other_formulas": [{"formula": "Ba13Sr2", "space_group": "P-1", "share_of_atoms": 0.548, "formation_energy_eV_per_atom": -0.022, "structure_is_from": "Alexandria"}, {"formula": "BaSr17", "space_group": "C2/m", "share_of_atoms": 0.452, "formation_energy_eV_per_atom": -0.006, "structure_is_by_analogy": true}], "energy_above_that_mixture_meV_per_atom": -10}, "notes_on_the_results": {"notes": ["Another structure of this formula, one built by analogy in space group C2/m, lies 9 meV per atom above the crystal.", "Only some starts reach its moments, and DFT often gives such a metal moments that the real one lacks, so this one's may not be real.", "In its magnetic order, a distortion shifts atoms by up to 0.01 Å, which is averaged out in the structure that is given."]}, "run_times": {"relaxation_and_ground_state": ["The learned potential PET-MAD, first guess at the structure, which DFT may not use (4 atoms): 11 s on 4 vCPUs (AMD EPYC).", "r²SCAN single point, 13 runs: from 9 s (4 atoms, 192 k-points, light settings) to 1.9 min (8 atoms, 128 k-points, spin-polarised, light settings) on 4 vCPUs (Intel Xeon), summing to 9.8 min.", "r²SCAN single point (8 atoms, 675 k-points, spin-polarised): 72 s on 16 vCPUs (Intel Xeon).", "r²SCAN relaxation, 3 runs (4 atoms, 243 k-points): from 21 s (5 steps) to 1.7 min (spin-polarised, 7 steps) on 4 vCPUs (Intel Xeon), summing to 3.4 min.", "r²SCAN relaxation, 5 runs: from 11 s (4 atoms, 1,125 k-points, 4 steps) to 1.8 min (8 atoms, 675 k-points, spin-polarised, 5 steps) on 16 vCPUs (Intel Xeon), summing to 6.2 min.", "r²SCAN single point with band energies (8 atoms, 675 k-points, bands at 74 k-points, spin-polarised): 99 s on 16 vCPUs (Intel Xeon).", "Together these used 3.3 vCPU-hours."]}}